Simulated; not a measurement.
{"material": "amorphous Ge₀.₆Si₀.₄O₂ on InGaP₂", "family": "amorphous insulators on silicon, germanium and other cubic channels", "design": {"channel": "InGaP2", "host": "Ge", "guest": "Si", "share": 0.4, "nitrogen": 0}, "what": "one periodic stack of amorphous Ge₀.₆Si₀.₄O₂ and InGaP₂(001), with two interfaces", "formula": "Ga24In24Ge30O112P40Si20", "method": "A stack is periodic, with two abrupt interfaces on InGaP₂(001), and has no native oxide, interlayer, hydrogen or fixed charge. Both of the channel's faces end in Ga and In. The insulator has just enough extra anions to take the electrons of the faces' cut bonds. The channel is an unstrained, ordered cell of eight atoms, and not a random alloy. The insulator was melted and quenched between the faces by the learned potential PET-MAD, with every mass set to 25 u, under restraints that keep the channel whole, its back bonds free of anions, the anions apart and the film unpolarised. Then r²SCAN relaxed it for up to about eight steps at one k-point, with the channel's inner planes held, and lined up the two sides by the potentials at their atoms. The insulator's edges are medians over 6 cells of the glass alone, which PET-MAD quenched and r²SCAN relaxed. They are from PBE0 with 1/ε∞ of exact exchange, in one snapshot of PET-MAD's zero-point and 300 K vibrations. The channel's edges are HSE06's at r²SCAN's lattice, with the valence edge raised as spin–orbit coupling raises r²SCAN's. The code is our DFT code, but for the channel's lattice and spin–orbit shift and the glass's ε∞, which are VASP's.", "check_against_measurements": {"summary": "This method failed its check, against internal photoemission from one group on 12 channels and photoemission from seven groups on silicon. Between channels, a change in the insulator's conduction edge over the channel's valence edge was 0.68 eV off (root mean square), where 0.5 was allowed and predicting no change gives 0.70. A change of insulator was 0.69 eV off for electrons, against 0.64, and 0.87 for holes, against 0.92. Without silica, both were about twice as far off as predicting no change. Against internal photoemission, the conduction edges of insulators other than silica lay 0.5 eV too low on silicon, on average, and 0.5 eV too high on germanium. Barriers for holes were 0.7 eV too high on average, and Al₂O₃'s and HfO₂'s on silicon 0.9 to 2.3 eV too high. Nine of the alloy channels weren't compared, SiGe among them. The channel's gap, which the barrier for electrons subtracts, is unchecked, as are the density, the permittivity and the bonds.", "properties": {}}, "caveats": ["The potential feels no long-range field, and it sets where the ions near the interface end up, and so the interface's dipole. Melting eight pairs again in r²SCAN moved their mean barriers by up to 0.7 eV, and the standard errors leave that out.", "A stack has a gap if r²SCAN gives it over 0.3 eV at its one k-point. The others are averaged in, and the mean is unsound if they are the majority.", "By our own rule, a cell is partly crystallised if its cations' strongest Bragg peak is over half a perfect crystal's. Glassy ones have 0.15 to 0.4 of it, and some lie between.", "The hybrid's gaps of these glasses can miss those of real films by about 2 eV either way. Silica's is 9.9 eV against a measured 8.9 (Afanas'ev and Stesmans, 2000)."], "this_stack": {"electron_barrier_ev": 1.839, "hole_barrier_ev": 4.222, "r2scan_gap_at_one_k_point_ev": 0.051}, "mean_of_all_stacks": {"electron_barrier_ev": 2.115, "hole_barrier_ev": 3.945, "percent_with_a_gap": 50.0}, "partly_crystallised": false, "strongest_bragg_peak_of_the_cations": 0.147, "mean_atom_of_the_channel_faces": {"bonds_to_insulator_anions": 2.5, "bonds_to_insulator_cations": 0.062, "bonds_along_the_face": 0.0, "share_with_under_four_bonds": 0.0}, "largest_force_left_ev_angstrom": 0.217, "quench_ps": 13.8, "structure_from_learned_potential": {"lattice_angstrom": [[11.355, 0.0, 0.0], [0.0, 11.355, 0.0], [0.0, 0.0, 34.462]], "sites_fractional": [["Ga", 0.019, 0.0223, 0.412], ["In", 0.2663, 0.2587, 0.4037], ["Ga", 0.0513, 0.558, 0.414], ["In", 0.2879, 0.7769, 0.4037], ["Ga", 0.5002, 0.979, 0.4082], ["In", 0.7382, 0.2696, 0.4127], ["Ga", 0.5207, 0.4811, 0.4131], ["In", 0.7329, 0.7378, 0.4192], ["P", 0.1175, 0.3887, 0.3724], ["P", 0.4019, 0.1271, 0.3689], ["P", 0.1165, 0.8823, 0.3711], ["P", 0.4016, 0.6225, 0.369], ["P", 0.6192, 0.3778, 0.3629], ["P", 0.8836, 0.135, 0.374], ["P", 0.6237, 0.8636, 0.3686], ["P", 0.8963, 0.6394, 0.3747], ["Ga", 0.9993, 0.257, 0.3315], ["In", 0.2539, 0.0051, 0.3298], ["Ga", 0.0016, 0.7571, 0.3303], ["In", 0.2563, 0.5069, 0.3298], ["Ga", 0.5032, 0.2526, 0.3265], ["In", 0.7547, 0.0029, 0.3314], ["Ga", 0.5045, 0.7485, 0.3281], ["In", 0.765, 0.5113, 0.3306], ["P", 0.1144, 0.125, 0.2883], ["P", 0.3856, 0.375, 0.2883], ["P", 0.1144, 0.625, 0.2883], ["P", 0.3856, 0.875, 0.2883], ["P", 0.6144, 0.125, 0.2883], ["P", 0.8856, 0.375, 0.2883], ["P", 0.6144, 0.625, 0.2883], ["P", 0.8856, 0.875, 0.2883], ["Ga", 0.0, 0.0, 0.2471], ["In", 0.25, 0.25, 0.2471], ["Ga", 0.0, 0.5, 0.2471], ["In", 0.25, 0.75, 0.2471], ["Ga", 0.5, 0.0, 0.2471], ["In", 0.75, 0.25, 0.2471], ["Ga", 0.5, 0.5, 0.2471], ["In", 0.75, 0.75, 0.2471], ["P", 0.1144, 0.375, 0.2059], ["P", 0.3856, 0.125, 0.2059], ["P", 0.1144, 0.875, 0.2059], ["P", 0.3856, 0.625, 0.2059], ["P", 0.6144, 0.375, 0.2059], ["P", 0.8856, 0.125, 0.2059], ["P", 0.6144, 0.875, 0.2059], ["P", 0.8856, 0.625, 0.2059], ["Ga", 0.0, 0.25, 0.1647], ["In", 0.25, 0.0, 0.1647], ["Ga", 0.0, 0.75, 0.1647], ["In", 0.25, 0.5, 0.1647], ["Ga", 0.5, 0.25, 0.1647], ["In", 0.75, 0.0, 0.1647], ["Ga", 0.5, 0.75, 0.1647], ["In", 0.75, 0.5, 0.1647], ["P", 0.1144, 0.125, 0.1236], ["P", 0.3856, 0.375, 0.1236], ["P", 0.1144, 0.625, 0.1236], ["P", 0.3856, 0.875, 0.1236], ["P", 0.6144, 0.125, 0.1236], ["P", 0.8856, 0.375, 0.1236], ["P", 0.6144, 0.625, 0.1236], ["P", 0.8856, 0.875, 0.1236], ["Ga", 0.0022, 0.9996, 0.0827], ["In", 0.2426, 0.2581, 0.0826], ["Ga", 0.9968, 0.5057, 0.0836], ["In", 0.2544, 0.7472, 0.0801], ["Ga", 0.5103, 0.9911, 0.0822], ["In", 0.755, 0.2449, 0.0814], ["Ga", 0.4931, 0.5134, 0.0807], ["In", 0.7415, 0.7568, 0.081], ["P", 0.1136, 0.391, 0.0436], ["P", 0.3821, 0.1194, 0.0486], ["P", 0.1171, 0.8754, 0.0403], ["P", 0.3758, 0.6245, 0.0329], ["P", 0.6164, 0.3888, 0.0453], ["P", 0.896, 0.1222, 0.0426], ["P", 0.6088, 0.8693, 0.0365], ["P", 0.8761, 0.6239, 0.0426], ["Ga", 0.9943, 0.2752, 0.9999], ["In", 0.2591, 0.0043, 0.0018], ["Ga", 0.9908, 0.7497, 0.0019], ["In", 0.2109, 0.5211, 0.989], ["Ga", 0.5123, 0.2376, 0.0153], ["In", 0.7638, 0.9866, 0.0013], ["Ga", 0.4195, 0.7431, 0.9751], ["In", 0.7616, 0.4738, 0.9981], ["O", 0.3284, 0.2796, 0.7308], ["O", 0.4989, 0.7474, 0.621], ["O", 0.3464, 0.653, 0.5715], ["O", 0.1859, 0.3211, 0.6597], ["Ge", 0.0431, 0.6132, 0.8655], ["Ge", 0.5005, 0.2219, 0.9307], ["O", 0.9194, 0.8785, 0.9743], ["O", 0.4263, 0.1466, 0.6756], ["Ge", 0.2027, 0.4407, 0.821], ["O", 0.0414, 0.021, 0.5823], ["O", 0.7237, 0.4151, 0.6478], ["O", 0.7941, 0.4573, 0.845], ["O", 0.9253, 0.8671, 0.8976], ["O", 0.651, 0.2644, 0.9294], ["O", 0.1216, 0.2527, 0.5859], ["O", 0.8507, 0.3862, 0.4365], ["O", 0.7753, 0.2309, 0.8135], ["O", 0.6084, 0.7976, 0.4691], ["O", 0.3133, 0.8505, 0.9011], ["O", 0.4526, 0.0838, 0.5895], ["O", 0.6779, 0.8896, 0.9041], ["O", 0.1369, 0.1242, 0.4324], ["Si", 0.0784, 0.2929, 0.6292], ["Ge", 0.3814, 0.9805, 0.9207], ["Ge", 0.6896, 0.9102, 0.7932], ["O", 0.049, 0.6284, 0.9691], ["Si", 0.4827, 0.9712, 0.5608], ["O", 0.905, 0.5519, 0.6832], ["Ge", 0.8988, 0.1142, 0.6747], ["O", 0.0952, 0.5488, 0.823], ["O", 0.2552, 0.4774, 0.4971], ["Ge", 0.3236, 0.6533, 0.71], ["O", 0.0318, 0.0545, 0.9236], ["O", 0.1137, 0.1763, 0.9809], ["O", 0.2761, 0.6856, 0.9533], ["O", 0.5028, 0.7837, 0.8559], ["Si", 0.6871, 0.2917, 0.668], ["O", 0.7127, 0.7938, 0.6382], ["O", 0.6258, 0.2062, 0.636], ["O", 0.6833, 0.6398, 0.8834], ["O", 0.6826, 0.2745, 0.5092], ["O", 0.7706, 0.9543, 0.5032], ["O", 0.3271, 0.8927, 0.8036], ["Ge", 0.4791, 0.1052, 0.7252], ["O", 0.163, 0.2482, 0.9054], ["Si", 0.1273, 0.1919, 0.4743], ["O", 0.0229, 0.2847, 0.4736], ["O", 0.7642, 0.4112, 0.759], ["O", 0.4516, 0.3418, 0.5036], ["O", 0.8345, 0.5445, 0.9503], ["O", 0.0825, 0.6779, 0.7098], ["O", 0.6478, 0.1601, 0.9984], ["O", 0.8283, 0.2995, 0.9796], ["Ge", 0.1265, 0.7342, 0.6631], ["O", 0.8625, 0.6715, 0.7468], ["O", 0.1739, 0.9058, 0.7439], ["Ge", 0.2817, 0.3523, 0.905], ["O", 0.2598, 0.0661, 0.9412], ["O", 0.6099, 0.5071, 0.5052], ["O", 0.4083, 0.0232, 0.87], ["Ge", 0.0427, 0.1523, 0.5574], ["O", 0.6114, 0.0333, 0.4432], ["O", 0.9195, 0.8168, 0.5985], ["O", 0.8608, 0.7811, 0.4581], ["O", 0.7026, 0.6259, 0.8002], ["O", 0.5036, 0.068, 0.9352], ["O", 0.2791, 0.7002, 0.6653], ["Si", 0.9415, 0.4032, 0.4713], ["Ge", 0.6302, 0.4421, 0.7387], ["O", 0.6001, 0.3389, 0.7024], ["O", 0.2764, 0.4453, 0.8641], ["Ge", 0.7751, 0.6114, 0.8449], ["O", 0.3738, 0.5129, 0.7083], ["O", 0.3482, 0.7465, 0.7469], ["O", 0.0288, 0.4045, 0.9663], ["O", 0.0024, 0.1851, 0.6463], ["Ge", 0.0253, 0.8756, 0.5675], ["Ge", 0.4437, 0.9151, 0.837], ["O", 0.3743, 0.9094, 0.4292], ["O", 0.5533, 0.709, 0.5355], ["O", 0.4127, 0.6368, 0.4678], ["Si", 0.2135, 0.7672, 0.9203], ["O", 0.9137, 0.6778, 0.8484], ["Si", 0.5896, 0.3714, 0.4924], ["Ge", 0.5943, 0.7583, 0.8969], ["Ge", 0.1169, 0.9791, 0.7033], ["O", 0.4124, 0.276, 0.8933], ["O", 0.2106, 0.0923, 0.69], ["O", 0.2565, 0.2603, 0.4703], ["O", 0.5549, 0.9718, 0.8054], ["O", 0.8237, 0.5718, 0.6048], ["O", 0.0124, 0.5116, 0.9014], ["O", 0.7972, 0.0798, 0.9503], ["O", 0.2767, 0.4936, 0.7792], ["Ge", 0.5008, 0.6551, 0.5798], ["O", 0.6423, 0.5939, 0.7275], ["O", 0.5236, 0.0068, 0.5175], ["O", 0.3863, 0.9034, 0.9708], ["Si", 0.847, 0.1083, 0.8124], ["Ge", 0.2634, 0.6228, 0.4803], ["O", 0.8355, 0.0546, 0.8557], ["O", 0.1188, 0.8873, 0.6614], ["O", 0.7966, 0.2205, 0.6884], ["Si", 0.9365, 0.6699, 0.7076], ["Si", 0.7133, 0.4783, 0.6056], ["O", 0.9105, 0.7872, 0.6815], ["O", 0.1817, 0.2906, 0.8086], ["O", 0.4368, 0.2825, 0.972], ["Ge", 0.0545, 0.2552, 0.7827], ["O", 0.9976, 0.4071, 0.622], ["O", 0.6146, 0.6012, 0.4365], ["Si", 0.9732, 0.5203, 0.9467], ["O", 0.5978, 0.9103, 0.581], ["Ge", 0.2043, 0.2396, 0.7025], ["O", 0.3924, 0.9719, 0.7316], ["Ge", 0.85, 0.8579, 0.641], ["Si", 0.339, 0.3772, 0.4779], ["Si", 0.7345, 0.2013, 0.9621], ["O", 0.5555, 0.9611, 0.6532], ["O", 0.1599, 0.8064, 0.5779], ["O", 0.8287, 0.0086, 0.6461], ["O", 0.7601, 0.8372, 0.8319], ["O", 0.677, 0.8116, 0.7543], ["Si", 0.2798, 0.7718, 0.5549], ["O", 0.5855, 0.536, 0.5965], ["Si", 0.1376, 0.1434, 0.936], ["Ge", 0.3713, 0.4163, 0.7497], ["O", 0.0809, 0.2578, 0.7325], ["Ge", 0.5595, 0.6494, 0.4866], ["O", 0.0207, 0.5168, 0.463], ["O", 0.5982, 0.354, 0.4455], ["O", 0.9842, 0.1282, 0.7988], ["Ge", 0.946, 0.5445, 0.6343], ["O", 0.9679, 0.3771, 0.7919], ["O", 0.9739, 0.0341, 0.7109], ["O", 0.1872, 0.6473, 0.4357], ["Ge", 0.7995, 0.9169, 0.8745], ["O", 0.7863, 0.0227, 0.7799], ["O", 0.0647, 0.6431, 0.6279], ["O", 0.9792, 0.8581, 0.5201], ["O", 0.5105, 0.4146, 0.7698], ["O", 0.2851, 0.4462, 0.9427], ["Ge", 0.6271, 0.9475, 0.4854], ["O", 0.8953, 0.1908, 0.5485], ["O", 0.3686, 0.8847, 0.557], ["O", 0.2322, 0.7384, 0.5113], ["Ge", 0.8053, 0.3107, 0.5379], ["Si", 0.8901, 0.8939, 0.4844], ["O", 0.954, 0.994, 0.4583], ["O", 0.8847, 0.4193, 0.5142], ["Si", 0.7214, 0.6757, 0.7571], ["O", 0.7353, 0.3696, 0.577], ["O", 0.5386, 0.7164, 0.9411], ["Ge", 0.8198, 0.3735, 0.8043], ["Si", 0.5922, 0.8544, 0.6245], ["O", 0.1505, 0.7061, 0.8835], ["O", 0.3738, 0.4084, 0.4325], ["Si", 0.993, 0.9206, 0.9348], ["Ge", 0.5105, 0.1024, 0.6367], ["O", 0.124, 0.1228, 0.5149], ["Si", 0.3119, 0.8871, 0.7573], ["O", 0.1165, 0.851, 0.9421]]}, "structure_after_r2scan": {"lattice_angstrom": [[11.355, 0.0, 0.0], [0.0, 11.355, 0.0], [0.0, 0.0, 34.462]], "sites_fractional": [["Ga", 0.0131, 0.0085, 0.4127], ["In", 0.2598, 0.2522, 0.4034], ["Ga", 0.0452, 0.5512, 0.4156], ["In", 0.2858, 0.7691, 0.4064], ["Ga", 0.4953, 0.9718, 0.4109], ["In", 0.7353, 0.2639, 0.4123], ["Ga", 0.5152, 0.469, 0.4128], ["In", 0.7223, 0.7232, 0.4202], ["P", 0.1126, 0.3845, 0.3728], ["P", 0.4018, 0.1232, 0.3704], ["P", 0.1159, 0.8744, 0.3717], ["P", 0.3987, 0.6177, 0.3697], ["P", 0.6186, 0.3745, 0.3623], ["P", 0.8803, 0.1274, 0.3749], ["P", 0.6191, 0.8579, 0.3702], ["P", 0.8937, 0.6368, 0.3754], ["Ga", 0.9963, 0.2523, 0.3316], ["In", 0.2521, 0.0023, 0.3307], ["Ga", 0.0, 0.7537, 0.3302], ["In", 0.2527, 0.5032, 0.3301], ["Ga", 0.5004, 0.2492, 0.3266], ["In", 0.7498, 0.9978, 0.3318], ["Ga", 0.5003, 0.7455, 0.3285], ["In", 0.7638, 0.5107, 0.3304], ["P", 0.1144, 0.125, 0.2883], ["P", 0.3856, 0.375, 0.2883], ["P", 0.1144, 0.625, 0.2883], ["P", 0.3856, 0.875, 0.2883], ["P", 0.6144, 0.125, 0.2883], ["P", 0.8856, 0.375, 0.2883], ["P", 0.6144, 0.625, 0.2883], ["P", 0.8856, 0.875, 0.2883], ["Ga", 0.0, 0.0, 0.2471], ["In", 0.25, 0.25, 0.2471], ["Ga", 0.0, 0.5, 0.2471], ["In", 0.25, 0.75, 0.2471], ["Ga", 0.5, 0.0, 0.2471], ["In", 0.75, 0.25, 0.2471], ["Ga", 0.5, 0.5, 0.2471], ["In", 0.75, 0.75, 0.2471], ["P", 0.1144, 0.375, 0.2059], ["P", 0.3856, 0.125, 0.2059], ["P", 0.1144, 0.875, 0.2059], ["P", 0.3856, 0.625, 0.2059], ["P", 0.6144, 0.375, 0.2059], ["P", 0.8856, 0.125, 0.2059], ["P", 0.6144, 0.875, 0.2059], ["P", 0.8856, 0.625, 0.2059], ["Ga", 0.0, 0.25, 0.1647], ["In", 0.25, 0.0, 0.1647], ["Ga", 0.0, 0.75, 0.1647], ["In", 0.25, 0.5, 0.1647], ["Ga", 0.5, 0.25, 0.1647], ["In", 0.75, 0.0, 0.1647], ["Ga", 0.5, 0.75, 0.1647], ["In", 0.75, 0.5, 0.1647], ["P", 0.1144, 0.125, 0.1236], ["P", 0.3856, 0.375, 0.1236], ["P", 0.1144, 0.625, 0.1236], ["P", 0.3856, 0.875, 0.1236], ["P", 0.6144, 0.125, 0.1236], ["P", 0.8856, 0.375, 0.1236], ["P", 0.6144, 0.625, 0.1236], ["P", 0.8856, 0.875, 0.1236], ["Ga", 0.0033, 0.9958, 0.0825], ["In", 0.2438, 0.2573, 0.0824], ["Ga", 0.9969, 0.5053, 0.0833], ["In", 0.253, 0.7468, 0.0802], ["Ga", 0.5067, 0.9914, 0.083], ["In", 0.7538, 0.2444, 0.0821], ["Ga", 0.4935, 0.5111, 0.0818], ["In", 0.7444, 0.7524, 0.0818], ["P", 0.1073, 0.3836, 0.0426], ["P", 0.3767, 0.1134, 0.0479], ["P", 0.1115, 0.8682, 0.0393], ["P", 0.3798, 0.6235, 0.0356], ["P", 0.6094, 0.3805, 0.0462], ["P", 0.8902, 0.117, 0.0433], ["P", 0.6064, 0.8655, 0.0391], ["P", 0.8709, 0.6152, 0.0422], ["Ga", 0.9818, 0.2653, 0.9989], ["In", 0.2545, 0.9953, 0.0014], ["Ga", 0.9818, 0.7421, 0.0008], ["In", 0.1844, 0.5018, 0.9829], ["Ga", 0.5069, 0.2307, 0.0146], ["In", 0.7558, 0.9795, 0.0017], ["Ga", 0.3972, 0.7247, 0.974], ["In", 0.7494, 0.4642, 0.9988], ["O", 0.2951, 0.2656, 0.7288], ["O", 0.4922, 0.7145, 0.6238], ["O", 0.334, 0.6246, 0.5765], ["O", 0.1513, 0.2992, 0.6603], ["Ge", 0.0175, 0.5974, 0.8647], ["Ge", 0.4881, 0.2109, 0.9301], ["O", 0.9036, 0.8721, 0.976], ["O", 0.4015, 0.1079, 0.6771], ["Ge", 0.17, 0.4166, 0.8192], ["O", 0.0363, 0.0006, 0.58], ["O", 0.7089, 0.3853, 0.6484], ["O", 0.771, 0.4419, 0.8455], ["O", 0.8942, 0.8525, 0.8996], ["O", 0.6398, 0.2485, 0.9281], ["O", 0.1045, 0.2289, 0.5865], ["O", 0.8419, 0.3855, 0.4367], ["O", 0.7406, 0.2135, 0.8191], ["O", 0.6035, 0.7797, 0.4725], ["O", 0.2893, 0.8352, 0.9022], ["O", 0.4367, 0.0501, 0.5923], ["O", 0.6445, 0.8652, 0.9044], ["O", 0.1316, 0.1109, 0.4319], ["Si", 0.0506, 0.2699, 0.6283], ["Ge", 0.3672, 0.9638, 0.9203], ["Ge", 0.6627, 0.8829, 0.7922], ["O", 0.0261, 0.6192, 0.9664], ["Si", 0.4738, 0.9412, 0.5636], ["O", 0.902, 0.521, 0.6847], ["Ge", 0.8707, 0.0924, 0.6748], ["O", 0.063, 0.5244, 0.8235], ["O", 0.2539, 0.466, 0.4996], ["Ge", 0.2275, 0.6396, 0.7099], ["O", 0.0158, 0.0397, 0.9224], ["O", 0.0989, 0.1673, 0.9791], ["O", 0.2502, 0.6712, 0.9543], ["O", 0.4691, 0.7502, 0.8558], ["Si", 0.6605, 0.2665, 0.6688], ["O", 0.7047, 0.7646, 0.6408], ["O", 0.6004, 0.1795, 0.6372], ["O", 0.6603, 0.619, 0.8826], ["O", 0.6753, 0.2584, 0.5086], ["O", 0.7669, 0.9342, 0.505], ["O", 0.289, 0.8656, 0.805], ["Ge", 0.4465, 0.0709, 0.7272], ["O", 0.1486, 0.2304, 0.9034], ["Si", 0.1188, 0.1802, 0.473], ["O", 0.0091, 0.2672, 0.4715], ["O", 0.7112, 0.3738, 0.7614], ["O", 0.4433, 0.321, 0.5031], ["O", 0.8112, 0.5328, 0.9496], ["O", 0.0746, 0.6397, 0.7183], ["O", 0.641, 0.1499, 0.9985], ["O", 0.8171, 0.2892, 0.9791], ["Ge", 0.1216, 0.7433, 0.639], ["O", 0.852, 0.6396, 0.7477], ["O", 0.1347, 0.8842, 0.7444], ["Ge", 0.2672, 0.334, 0.9011], ["O", 0.244, 0.0496, 0.9408], ["O", 0.598, 0.4887, 0.5055], ["O", 0.4015, 0.9944, 0.8698], ["Ge", 0.032, 0.1338, 0.5551], ["O", 0.6063, 0.019, 0.4471], ["O", 0.9188, 0.7918, 0.603], ["O", 0.8524, 0.7594, 0.4593], ["O", 0.6818, 0.6056, 0.7982], ["O", 0.4826, 0.0581, 0.937], ["O", 0.2483, 0.7102, 0.6645], ["Si", 0.9354, 0.3912, 0.4712], ["Ge", 0.5947, 0.4276, 0.7358], ["O", 0.5684, 0.3204, 0.7003], ["O", 0.2599, 0.4202, 0.859], ["Ge", 0.7514, 0.5952, 0.8435], ["O", 0.2955, 0.5041, 0.7025], ["O", 0.2981, 0.7194, 0.7457], ["O", 0.0119, 0.3991, 0.9664], ["O", 0.9671, 0.1655, 0.6442], ["Ge", 0.0065, 0.8576, 0.5681], ["Ge", 0.4126, 0.8815, 0.8359], ["O", 0.3701, 0.9021, 0.4324], ["O", 0.5385, 0.6841, 0.5383], ["O", 0.3997, 0.6387, 0.471], ["Si", 0.1885, 0.751, 0.9201], ["O", 0.8885, 0.6648, 0.8489], ["Si", 0.5806, 0.3533, 0.4917], ["Ge", 0.5647, 0.7313, 0.8959], ["Ge", 0.0862, 0.9572, 0.703], ["O", 0.3996, 0.2582, 0.8921], ["O", 0.1798, 0.0717, 0.6908], ["O", 0.2444, 0.2537, 0.4698], ["O", 0.5197, 0.9275, 0.8013], ["O", 0.8034, 0.5516, 0.6079], ["O", 0.9873, 0.4949, 0.9004], ["O", 0.7876, 0.0683, 0.95], ["O", 0.2299, 0.4703, 0.7762], ["Ge", 0.491, 0.6248, 0.5822], ["O", 0.6341, 0.5732, 0.724], ["O", 0.5161, 0.9794, 0.5209], ["O", 0.3755, 0.8866, 0.9704], ["Si", 0.8089, 0.0904, 0.8144], ["Ge", 0.2526, 0.6111, 0.4826], ["O", 0.8002, 0.0339, 0.8575], ["O", 0.0761, 0.8794, 0.6578], ["O", 0.765, 0.1917, 0.6907], ["Si", 0.9347, 0.6378, 0.7099], ["Si", 0.7006, 0.4502, 0.6066], ["O", 0.903, 0.7553, 0.6844], ["O", 0.1385, 0.2671, 0.8099], ["O", 0.4329, 0.2801, 0.9714], ["Ge", 0.014, 0.2356, 0.7822], ["O", 0.9738, 0.3847, 0.6181], ["O", 0.6034, 0.5879, 0.4381], ["Si", 0.9498, 0.5108, 0.9452], ["O", 0.5875, 0.8802, 0.5842], ["Ge", 0.1701, 0.2191, 0.7031], ["O", 0.3533, 0.9443, 0.7334], ["Ge", 0.8402, 0.8304, 0.6455], ["Si", 0.3321, 0.3657, 0.4783], ["Si", 0.7244, 0.1904, 0.9611], ["O", 0.5438, 0.9299, 0.6561], ["O", 0.1498, 0.7828, 0.5864], ["O", 0.8097, 0.9801, 0.6463], ["O", 0.7296, 0.815, 0.8327], ["O", 0.6714, 0.7895, 0.752], ["Si", 0.2726, 0.7422, 0.5593], ["O", 0.5702, 0.5004, 0.5967], ["Si", 0.1223, 0.128, 0.9346], ["Ge", 0.3245, 0.4122, 0.7424], ["O", 0.0452, 0.2348, 0.7324], ["Ge", 0.5491, 0.6334, 0.4882], ["O", 0.0213, 0.5011, 0.4644], ["O", 0.5901, 0.3375, 0.445], ["O", 0.9445, 0.1099, 0.7997], ["Ge", 0.9296, 0.5198, 0.6351], ["O", 0.9262, 0.3583, 0.7881], ["O", 0.9442, 0.0134, 0.7112], ["O", 0.179, 0.6427, 0.4384], ["Ge", 0.7671, 0.8954, 0.8754], ["O", 0.7458, 0.0076, 0.782], ["O", 0.0532, 0.6105, 0.6287], ["O", 0.9707, 0.8298, 0.5211], ["O", 0.4637, 0.4269, 0.7619], ["O", 0.2701, 0.4311, 0.9383], ["Ge", 0.6216, 0.9291, 0.4879], ["O", 0.8846, 0.1683, 0.5461], ["O", 0.3574, 0.8554, 0.5604], ["O", 0.2105, 0.7133, 0.5182], ["Ge", 0.7985, 0.2929, 0.5369], ["Si", 0.8835, 0.8728, 0.4847], ["O", 0.9522, 0.9715, 0.4595], ["O", 0.8805, 0.4023, 0.5147], ["Si", 0.7104, 0.6518, 0.755], ["O", 0.7333, 0.3444, 0.578], ["O", 0.5125, 0.686, 0.9404], ["Ge", 0.7818, 0.3534, 0.8051], ["Si", 0.5826, 0.8235, 0.6276], ["O", 0.1277, 0.6876, 0.8832], ["O", 0.3672, 0.4026, 0.4336], ["Si", 0.97, 0.9091, 0.9344], ["Ge", 0.4923, 0.0689, 0.6395], ["O", 0.1175, 0.1106, 0.5137], ["Si", 0.2725, 0.8564, 0.7582], ["O", 0.0908, 0.8342, 0.9415]]}, "definitions": "The barrier for holes is the channel's valence edge less the insulator's, and that for electrons is the insulator's conduction edge less the channel's. By our own rule, the glass's valence edge passes over one filled level for every 20 anions, which in oxides usually puts it 0.2 to 0.7 eV under the highest, and with nitrogen can put it further. Its conduction edge passes over up to as many empty levels that are spread over fewer than ten atoms.", "run_times": ["r²SCAN and HSE06 on the channel's crystal in our DFT code (8 atoms): 85 s on 16 vCPUs (Intel Xeon).", "melt, quench and vibrations of the glass with PET-MAD, 6 runs (114 atoms): 2,387 to 2,602 s each on 4 vCPUs (AMD EPYC).", "r²SCAN relaxation of the glass in our DFT code, 6 runs (114 atoms): 89 to 183 s each on 16 vCPUs (AMD EPYC).", "levels of the glass in our DFT code, once with HSE06 and twice with dielectric-dependent PBE0, 6 runs (114 atoms): 333 to 648 s each on 16 vCPUs (AMD EPYC, Intel Xeon).", "melt and quench of the insulator on the channel with PET-MAD, 10 runs (250 atoms): 552 to 1,402 s each on 16 vCPUs (AMD EPYC, Intel Xeon).", "r²SCAN relaxation of the stack in our DFT code, 10 runs (250 atoms): 183 to 665 s each on 16 vCPUs (AMD EPYC, Intel Xeon)."]}